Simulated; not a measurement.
{"formula": "KAg2Hg2F7", "space_group": "Imm2", "property": "effective masses", "method": {"name": "r²SCAN without spin–orbit coupling or phonons, as the bare bands' conductivity masses, averaged over each edge's carriers at 300 K", "program": "The DFT code and BoltzTraP2 26.3.1"}, "notes": ["A carrier's mass is the harmonic mean over directions.", "The distance to the next band is the least at one k-point, among the states within 0.1 eV of the edge.", "Spin–orbit coupling on its heavy atoms can change the masses markedly.", "Values are capped at 50 mₑ. A heavier mass is only rough, and the interpolation's noise can make it far too light.", "Coordinates of k are in the reciprocal axes of the conventional cell.", "The remaining notes are on the crystal's structure and ground state.", "r²SCAN puts Cu's and Ag's filled d levels too high, so such a compound's gap is typically 1 to 2 eV too narrow, and can close.", "With spin–orbit coupling a gap in r²SCAN is usually too narrow, so it needn't be nearer the real one than the gap without."], "caution": "Some of these results are doubtful; see the notes after them.", "structure": {"cell": {"a": 3.786, "b": 18.842, "c": 5.695}, "sites": [["K", "2a", 0, 0, 0], ["Ag", "4d", 0, 0.3012, 0.4794], ["Hg", "4d", 0, 0.3859, 0.0364], ["F", "2b", 0, 0.5, 0.1536], ["F", "4d", 0, 0.1261, 0.7587], ["F", "4d", 0, 0.2726, 0.9137], ["F", "4d", 0, 0.4124, 0.6601]], "relaxed_in": "r²SCAN", "starting_structure": "a calculated one from the Alexandria database"}, "values": {"electron_mass_mₑ": 0.52, "electron_masses_by_direction_mₑ": {"along b": 0.45, "along a": 0.5, "along c": 0.65}, "electron_density_of_states_mass_mₑ": 0.52, "effective_density_of_conduction_states_at_300_K_per_cm3": 9.4e+18, "conduction_bottom_at": "Γ", "distance_to_the_next_conduction_band_eV": 1.68, "hole_mass_mₑ": 27, "hole_masses_by_direction_mₑ": {"along a": 11, "along c": "over 50", "along b": "over 50"}, "hole_density_of_states_mass_mₑ": 30, "effective_density_of_valence_states_at_300_K_per_cm3": 4.2e+21, "valence_top_at": "near k = (0, 1, 0.43)", "distance_to_the_next_valence_band_eV": 0.0}, "ground_state": {"method": "r²SCAN", "program": "dft", "energy_above_hull_meV_per_atom": 62, "magnetic_order": "none"}, "notes_on_the_results": {"notes": ["Holes, whose edge lies at a point near k = (0, 1, 0.43): 11.3 mₑ along a, 53 along c and 210 along b, with a harmonic mean of 26.8. Their density-of-states mass, with all bands and valleys, is 30.2 mₑ. At the edge's own wavevector, the next band lies 0.01 eV lower. Among the states within 0.1 eV of the edge, that vertical distance falls to zero.", "HSE06 puts the valence top near k = (0.1, 0.5, 0.4), so the holes' masses may differ from these.", "The gap of these bands, 0.79 eV, is well under HSE06's with spin–orbit coupling, 1.97, so their edges may be other states than the real ones, or have other shapes.", "The remaining notes are on the crystal's structure and ground state.", "The crystal's relaxation moved far from the starting structure."], "on_the_method": {"known_error": "We have no test on bands as narrow as its holes', whose masses depend strongly on the functional, and whose real carriers often hop as small polarons."}}, "run_times": {"this_property": ["r²SCAN single point with band energies, 2 runs (12 atoms, 120 k-points): 27 s (bands at 1 k-point) and 48 s (bands at 59 k-points) on 4 vCPUs (Intel Xeon).", "r²SCAN single point with band energies, 4 runs (12 atoms, 120 k-points): from 14 s (bands at 87 k-points) to 35 s (bands at 320 k-points) on 16 vCPUs, summing to 87 s.", "BoltzTraP2, band interpolation and Boltzmann transport (12 atoms, 7 bands, 271 irreducible k-points): 8 s on 4 vCPUs (Intel Xeon).", "Together these used 29 vCPU-minutes."]}}